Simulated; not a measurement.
{"formula": "Pd6Ge2As", "space_group": "P-62m", "property": "relaxed structure and formation energy", "method": {"name": "r²SCAN", "program": "dft", "known_error": "On alloys and other crystals with few anions or none in our tests, it missed measured formation enthalpies by 0.05 eV per atom and volumes by 1.5% on average. Its competing phases and elements may have used any of our builds. Put on one zero, their energies agreed within 0.13 meV per atom in nine of ten, but about one magnetic run in fifty ended in another state."}, "notes": ["A learned potential took the relaxation's first steps, and DFT finished it. No distortion of lower symmetry was looked for, except any that an order of spins or orbitals brings, so the crystal may be unstable against one.", "The hull is built from a list of measured and predicted phases of these elements, in the same method. Most of those were relaxed by a learned potential and then loosely by DFT, which in a few left the potential's cell as it was.", "In our tests the cohesive energies of 22 transition metals missed by 0.4 eV per atom on average, and a compound carries its elements' errors in proportion.", "The states at the Fermi level are averaged over about 0.1 eV.", "A label such as Pd1 counts that element's sites, in the structure's order.", "Our list of phases has no other structure of this formula, so none was compared."], "structure": {"cell": {"a": 6.71, "c": 3.506}, "sites": [["Pd", "3f", 0.2713, 0, 0], ["Pd", "3g", 0.6079, 0, 0.5], ["Ge", "2c", "1/3", "2/3", 0], ["As", "1b", 0, 0, 0.5]], "relaxed_in": "r²SCAN", "before_relaxation": {"source": "a calculated one from the Alexandria database", "space_group": "P-62m", "cell": {"a": 6.716, "c": 3.591}, "sites": [["Pd", "3f", 0.2683, 0, 0], ["Pd", "3g", 0.6063, 0, 0.5], ["Ge", "2c", "1/3", "2/3", 0], ["As", "1b", 0, 0, 0.5]]}}, "values": {"formation_energy_eV_per_atom": -0.475, "energy_above_hull_meV_per_atom": 5, "cohesive_energy_eV_per_atom": 4.39, "band_gap_eV": 0.0, "states_at_fermi_level_per_eV_per_atom": 0.18, "unenhanced_sommerfeld_coefficient_mJ_per_K2_per_mol_of_atoms": 0.42, "density_g_per_cm3": 10.43, "volume_Å3_per_atom": 15.19, "magnetic_order": "none", "dimensions_of_bonding": 3, "is_polar": false, "nearest_neighbours_Å": {"Pd–Ge": 2.47, "Pd–As": 2.53}, "neighbours": {"Pd1": "2 Ge at 2.47 Å, 2 As at 2.53 Å and 6 Pd (2 at 2.86 and 4 at 2.92 Å)", "Pd2": "1 As at 2.63 Å, 4 Ge at 2.71 Å and 6 Pd (2 at 2.86 and 4 at 2.92 Å)", "Ge": "9 Pd (3 at 2.47 and 6 at 2.71 Å)", "As": "9 Pd (6 at 2.53 and 3 at 2.63 Å) [AsPd₉ tricapped trigonal prism]"}, "shortest_distances_of_other_pairs_Å": {"Ge–Ge": 3.51}, "lowest_mixture_of_other_formulas": [{"formula": "Pd2Ge", "space_group": "P-62m", "share_of_atoms": 0.5, "formation_energy_eV_per_atom": -0.522, "structure_is_from": "the Materials Project"}, {"formula": "Pd6GeAs2", "space_group": "P-62m", "share_of_atoms": 0.5, "formation_energy_eV_per_atom": -0.438, "structure_is_by_analogy": true}], "energy_above_that_mixture_meV_per_atom": 5}, "notes_on_the_results": {"notes": ["The formation energy is relative to fcc Pd (ferromagnetic in r²SCAN, unlike the real metal; the moments lower that metal by about 10 meV per Pd atom), diamond Ge and black As (not its usual form).", "The relaxed crystal is itself among the listed phases, one from Alexandria.", "No lower state came from starting with parallel spins."]}, "run_times": {"relaxation_and_ground_state": ["The learned potential PET-MAD, first guess at the structure, which DFT may not use (9 atoms): 12 s on 4 vCPUs (AMD EPYC).", "r²SCAN single point, 5 runs (9 atoms): from 8 s (270 k-points, light settings) to 19 s (270 k-points, spin-polarised, light settings) on 4 vCPUs (AMD EPYC), summing to 73 s.", "r²SCAN relaxation (9 atoms, 396 k-points, 6 steps): 30 s on 4 vCPUs (AMD EPYC).", "r²SCAN single point with band energies (9 atoms, 396 k-points, bands at 158 k-points): 24 s on 4 vCPUs (AMD EPYC).", "Together these used 9.3 vCPU-minutes."]}}